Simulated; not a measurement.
{"formula": "SrCaZnSb2", "space_group": "Cmc2_1", "property": "surface energy and band edges", "of": {"face": "(0 0 1)", "terminations": ["Zn, with Sb at 0.70 Å beneath it as cut", "Ca, with SrSb at 1.59 Å beneath it as cut"]}, "method": {"name": "r²SCAN+rVV10 on a slab", "program": "dft"}, "notes": ["The slab's two sides differ, so its energy and stress are their means, and any pair of numbers is in the order of the terminations.", "The slab is bare and stoichiometric. A learned potential (PET-OMat) chose its cut.", "The values leave out spin–orbit coupling.", "The remaining notes are on the crystal's structure and ground state.", "With spin–orbit coupling a gap in r²SCAN+rVV10 is usually too narrow, so it needn't be nearer the real one than the gap without."], "caution": "Some of these results are doubtful; see the notes after them.", "values": {"mean_surface_energy_J_per_m2": null, "ionisation_energy_eV": null, "electron_affinity_eV": null}, "structure": {"cell": {"a": 4.585, "b": 17.621, "c": 7.234}, "sites": [["Sr", "4a", 0, 0.202, 0], ["Ca", "4a", 0, 0.0168, 0.282], ["Zn", "4a", 0, 0.41, 0.1233], ["Sb", "4a", 0, 0.1629, 0.5261], ["Sb", "4a", 0, 0.4365, 0.5027]], "relaxed_in": "r²SCAN+rVV10", "starting_structure": "a calculated one from the Open Quantum Materials Database", "slab": {"atoms": 30, "thickness_A": 21.7, "surface_cell": {"a": 4.59, "b": 9.1, "gamma": 104.6}}}, "ground_state": {"method": "r²SCAN+rVV10", "program": "dft", "energy_above_hull_meV_per_atom": 0, "magnetic_order": "none"}, "notes_on_the_results": {"notes": ["As cut, the slab seems to have an electric field inside, from a polar cut or from charge that passes between its sides, and it wasn't relaxed. Another termination of this face needn't have one. Such a field tilts a slab's levels, and makes its energy depend on its thickness. So its figures are unreliable, and none is given as a value.", "The cut breaks 7.4 Ca–Sb (3.16 to 3.67 Å), 5.0 Sr–Sb (3.50 to 3.87 Å) and 2.5 Zn–Sb (2.78 Å) bonds per nm², besides 5.0 Ca–Zn (3.18 Å), 2.5 Ca–Ca (3.67 Å) and 2.5 Sr–Ca (3.85 Å) contacts, for the two new faces together.", "The remaining notes are on the crystal's structure and ground state.", "In r²SCAN+rVV10, a gap as narrow as this crystal's is often half the real one, or less."], "on_the_method": {"known_error": "None applies, since it gives no value."}}, "run_times": {"this_property": ["The learned potential PET-OMat, first guess at the structure, which DFT may not use (10 atoms): 9 s on 4 vCPUs (AMD EPYC).", "The learned potential PET-OMat, screening and relaxations of candidate slabs, 4 runs (at most 128 atoms): from 29 s (1 face) to 4.7 min (13 faces) on 16 vCPUs, summing to 7.2 min.", "r²SCAN+rVV10 single point, 19 runs: from 15 s (20 atoms, 80 k-points) to 7.5 min (80 atoms, 30 k-points, cell with vacuum) on 16 vCPUs (AMD EPYC), summing to 32 min.", "r²SCAN+rVV10 single point, 5 runs: from 21 s (10 atoms, 140 k-points) to 41 s (10 atoms, 147 k-points) on 4 vCPUs (AMD EPYC), summing to 2.2 min.", "r²SCAN+rVV10 relaxation in a fixed cell, 4 runs (cell with vacuum): from 19 s (20 atoms, 20 k-points, 4 steps) to 3.0 min (80 atoms, 8 k-points, 5 steps) on 16 vCPUs (AMD EPYC), summing to 4.6 min.", "r²SCAN+rVV10 single point with band energies, 2 runs (cell with vacuum): 53 s (30 atoms, 28 k-points, bands at 22 k-points) and 4.4 min (80 atoms, 8 k-points, bands at 14 k-points) on 16 vCPUs (AMD EPYC).", "r²SCAN+rVV10 single point with band energies, 2 runs (10 atoms, bands at 1 k-point): 9 s (48 k-points) and 12 s (80 k-points) on 4 vCPUs (AMD EPYC).", "HSE06 single point with band energies (10 atoms, 48 k-points, bands at 1 k-point): 26 s on 16 vCPUs (AMD EPYC).", "HSE06 single point, 2 runs (cell with vacuum): 43 s (20 atoms, 12 k-points) and 2.2 min (50 atoms, 3 k-points) on 16 vCPUs (AMD EPYC).", "Together these used 14 vCPU-hours.", "These runs were for 6 cuts of its faces together."]}}